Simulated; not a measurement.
{"material": "amorphous SiO₂/largely crystalline HfO₂ with an oxide layer of 50% P and 50% Tc", "family": "dipole layers between amorphous silica and largely crystalline hafnia", "design": {"dopant": "P", "codopant": "Tc", "share": 50}, "added_cations_1e14_per_cm2": {"P": 3.63, "Tc": 3.63}, "method": "Learned potentials made this structure. NEP89 quenched the two films, and PET-MAD relaxed them, and then, with every mass set to 25 u, melted the middle of the stack at 5000 K, held it at 3200 K for 4.5 ps, cooled it to 1400 K in 9 ps and then to 100 K, and relaxed it. r²SCAN at 500 eV (PAW, Γ point, dipole correction) then relaxed it for up to 12 steps, towards 0.12 eV/Å. Atoms tagged 0 stayed where the potentials put them, and those tagged 2 moved as one body. The undoped stacks' and crystalline oxides' values were calculated beforehand in the DFT code, with the same PAW files. A threshold shift is the vacuum step of a blank, which is the same stack with a layer of HfO₂, less this stack's. In trials with P alone, no chain of bonds joined the silica to the hafnia in 3 of 16 cells. The shift of such a cell is that of two separate faces with the oxide between them, and not of a bonded gate stack. In trials with Tc alone, no chain of bonds joined the silica to the hafnia in 8 of 11 cells. The shift of such a cell is that of two separate faces with the oxide between them, and not of a bonded gate stack.", "check_against_measurements": "This method missed its check: for six elements, differences between mean shifts were 0.32 V off, where 0.25 was allowed and predicting no change gives 0.44. That supports a large change's direction, and not its size. The other quantities are unchecked. No measured shift was compared for P. No measured shift was compared for Tc.", "limits": "There is no silicon channel, gate metal or fixed charge, and the layer was put at the interface by hand. The potentials have no explicit long-range electrostatics. PET-MAD's energies favour large dipoles more than r²SCAN's do, so it probably exaggerates differences between layers. The slab's free faces can set its gap. The melt's height is fixed by an assumed volume for each oxide, which the added thickness mostly repeats.", "note": "This is one small glass. Its step scatters from glass to glass by 0.6 to 1.2 V, depending on the layer, so only the mean of many is a prediction. A state's shares are as the DFT code divides it among the atoms, and another division would give other shares.", "zero_of_the_shifts": "The blank only adds HfO₂ to HfO₂, which should shift nothing, yet its vacuum step lies 0.26 ± 0.05 V from that of the stack with no layer, for an unknown cause. So the zero of these shifts is unsure by about that much, and those from the blank were mostly more negative than the measured ones.", "r2SCAN": {"vacuum_step_hafnia_less_silica_eV": -3.405, "slab_gap_eV": 0.461, "highest_filled_state_shares": {"Si": 0.01, "O": 0.94, "Hf": 0.0, "P": 0.04, "Tc": 0.02}, "lowest_empty_state_shares": {"Si": 0.0, "O": 0.49, "Hf": 0.01, "P": 0.0, "Tc": 0.5}, "threshold_shift_V": 1.986, "largest_force_left_eV_per_angstrom": 1.307, "dopants": {"P": {"effective_coordination_number": 3.84, "oxygen_bond_angstrom": 1.535, "share_of_its_oxygens_on_Si": 0.12, "share_of_its_oxygens_on_Hf": 0.62}, "Tc": {"effective_coordination_number": 3.88, "oxygen_bond_angstrom": 1.724, "share_of_its_oxygens_on_Si": 0.0, "share_of_its_oxygens_on_Hf": 0.47}}, "Si_O_Si_bridges": 47, "oxygens_on_one_Si": 2, "O_O_bonds": 0}, "structure_from_the_learned_potentials": {"cell_angstrom": [10.5, 10.5, 32.0], "elements": "Si O O Si Si Si Si O O Si Si O Si O O O O O O Si O O Si O O O O Si O Si O Si O O O O O O Si O O O Si O Si O Si Si O Si O Si Si O O Si O O O O O O O Si O Si O O O O O O O O O Hf Hf Hf O O O Hf O Hf O Hf O Hf Hf Hf O O O Hf O O Hf Hf O O Hf Hf O O O Hf O O Hf O O Hf O O O O O Hf Hf O O Hf O O Hf O O Hf Hf O O O O O O O O O O O Hf O O O O O P O Tc O Tc O O O O O O O Tc O P O O P O O O O O O P O O O O Tc", "tags": "00011000001101010111011001100101111101110100111110001101111001001010101012121222221222212211211211212121112211121121212211221222211121121121112211111111111111111111111111111111", "positions_angstrom": [[0.76, 0.581, 6.184], [4.452, 4.374, 8.35], [8.65, 3.185, 7.073], [3.754, 3.401, 12.451], [10.177, 4.939, 10.623], [4.683, 7.5, 6.884], [5.706, 1.906, 6.277], [0.191, 9.733, 6.891], [2.17, 0.05, 5.532], [8.631, 1.666, 6.484], [6.213, 7.049, 10.884], [4.639, 7.054, 10.562], [9.533, 9.768, 8.033], [0.029, 4.397, 13.858], [4.379, 6.017, 6.271], [0.913, 4.136, 11.357], [1.183, 1.844, 7.109], [1.582, 0.56, 10.917], [9.083, 4.889, 11.8], [8.076, 1.87, 11.651], [5.341, 3.475, 6.012], [5.767, 10.174, 9.57], [6.577, 4.304, 12.477], [3.704, 10.429, 7.787], [3.813, 7.754, 8.239], [4.325, 10.155, 11.693], [0.102, 6.473, 10.345], [9.352, 4.511, 7.677], [2.787, 3.875, 6.373], [1.294, 4.753, 12.85], [4.206, 8.718, 5.893], [9.098, 3.997, 13.177], [10.205, 9.934, 9.509], [7.636, 4.438, 13.755], [8.934, 2.383, 12.978], [10.473, 8.239, 12.174], [7.197, 1.58, 5.734], [6.499, 8.528, 11.522], [3.244, 4.313, 9.462], [6.422, 5.772, 11.832], [8.646, 0.603, 7.727], [3.778, 3.979, 10.926], [1.56, 3.396, 7.321], [2.054, 3.38, 8.866], [3.322, 7.221, 9.688], [2.653, 4.121, 13.391], [1.017, 7.307, 11.399], [3.171, 0.778, 11.281], [2.196, 8.052, 10.533], [7.62, 7.162, 8.032], [9.89, 1.242, 5.491], [4.726, 0.668, 8.817], [5.905, 10.011, 11.203], [3.276, 1.869, 12.445], [8.622, 8.436, 8.029], [10.444, 0.431, 10.782], [7.126, 6.854, 9.545], [3.816, 1.407, 9.907], [5.236, 3.589, 13.014], [9.582, 4.357, 9.273], [0.354, 4.46, 7.042], [9.917, 0.002, 12.268], [4.675, 0.869, 5.557], [4.265, 4.461, 6.726], [9.297, 1.61, 10.558], [3.661, 10.243, 6.162], [2.608, 5.795, 9.458], [8.454, 5.859, 7.448], [1.584, 6.32, 12.562], [5.608, 1.663, 7.894], [7.134, 3.19, 11.372], [6.298, 7.531, 7.145], [2.35, 2.552, 19.578], [6.572, 1.608, 26.507], [7.613, 8.603, 23.09], [5.134, 1.607, 24.981], [6.006, 1.431, 21.003], [10.389, 5.103, 24.977], [6.246, 10.356, 24.694], [9.017, 5.102, 26.445], [3.72, 6.863, 24.502], [10.384, 1.607, 24.978], [8.196, 2.21, 17.181], [5.131, 8.609, 24.987], [3.718, 10.36, 24.499], [7.719, 10.356, 26.079], [8.978, 3.347, 24.494], [3.271, 6.678, 22.312], [7.722, 6.855, 26.079], [7.722, 3.352, 26.077], [1.886, 10.306, 20.763], [2.288, 1.787, 22.268], [3.76, 8.612, 26.459], [3.597, 3.407, 22.491], [8.78, 10.014, 17.81], [8.972, 6.857, 24.494], [3.376, 10.463, 22.227], [8.778, 10.428, 22.438], [1.32, 8.608, 26.506], [9.699, 6.855, 20.949], [2.469, 6.857, 26.083], [8.789, 3.322, 22.376], [6.255, 3.356, 24.686], [10.148, 1.558, 22.779], [7.575, 4.851, 22.253], [6.643, 3.462, 18.123], [1.005, 3.355, 24.686], [6.578, 5.103, 26.507], [0.792, 1.524, 20.85], [0.046, 1.531, 18.714], [8.487, 4.792, 17.472], [2.471, 3.355, 26.08], [5.134, 8.758, 22.691], [1.735, 6.924, 20.864], [0.998, 6.857, 24.693], [10.075, 5.113, 22.833], [0.996, 10.358, 24.693], [0.517, 5.291, 20.944], [2.467, 10.358, 26.083], [9.012, 8.607, 26.449], [7.136, 2.577, 19.834], [8.436, 6.599, 22.443], [3.762, 1.608, 26.455], [3.727, 3.354, 24.498], [4.813, 6.355, 19.004], [6.247, 6.858, 24.695], [1.325, 5.104, 26.506], [10.383, 8.608, 24.979], [5.138, 5.104, 24.982], [3.04, 7.546, 18.555], [4.888, 1.65, 22.829], [10.144, 8.757, 22.858], [8.968, 10.358, 24.492], [2.194, 4.802, 22.044], [7.602, 1.656, 22.355], [6.572, 8.606, 26.509], [6.954, 9.948, 21.253], [2.453, 8.616, 22.538], [1.32, 1.61, 26.508], [4.528, 0.16, 20.696], [0.769, 8.679, 21.206], [6.84, 7.389, 21.212], [3.766, 5.106, 26.451], [9.012, 1.602, 26.452], [7.003, 0.616, 11.737], [4.599, 6.229, 16.938], [6.505, 8.643, 21.991], [10.386, 0.956, 16.021], [1.388, 7.202, 18.261], [4.661, 2.701, 18.3], [6.875, 9.384, 17.907], [5.909, 4.188, 16.29], [6.35, 5.174, 18.965], [0.475, 8.494, 18.967], [9.55, 6.646, 15.748], [6.416, 0.326, 18.686], [0.708, 5.648, 18.778], [10.184, 3.377, 20.834], [8.293, 6.36, 16.786], [9.44, 9.131, 14.337], [3.683, 3.242, 19.348], [9.894, 10.407, 20.808], [4.388, 6.906, 20.821], [10.462, 9.395, 13.282], [1.35, 9.704, 13.73], [3.472, 4.746, 19.164], [4.629, 5.109, 22.924], [6.424, 9.524, 16.317], [6.81, 6.484, 15.824], [4.538, 3.071, 20.692], [5.361, 5.541, 15.804], [5.792, 8.234, 18.637], [4.866, 5.741, 14.455], [8.197, 7.659, 17.96], [1.268, 7.294, 16.611], [9.498, 1.082, 17.418]]}, "structure_after_r2SCAN": {"cell_angstrom": [10.5, 10.5, 32.0], "elements": "Si O O Si Si Si Si O O Si Si O Si O O O O O O Si O O Si O O O O Si O Si O Si O O O O O O Si O O O Si O Si O Si Si O Si O Si Si O O Si O O O O O O O Si O Si O O O O O O O O O Hf Hf Hf O O O Hf O Hf O Hf O Hf Hf Hf O O O Hf O O Hf Hf O O Hf Hf O O O Hf O O Hf O O Hf O O O O O Hf Hf O O Hf O O Hf O O Hf Hf O O O O O O O O O O O Hf O O O O O P O Tc O Tc O O O O O O O Tc O P O O P O O O O O O P O O O O Tc", "tags": "00011000001101010111011001100101111101110100111110001101111001001010101012121222221222212211211211212121112211121121212211221222211121121121112211111111111111111111111111111111", "positions_angstrom": [[0.76, 0.581, 6.184], [4.452, 4.374, 8.35], [8.65, 3.185, 7.073], [3.78, 3.435, 12.46], [10.185, 4.945, 10.617], [4.683, 7.5, 6.884], [5.706, 1.906, 6.277], [0.191, 9.733, 6.891], [2.17, 0.05, 5.532], [8.631, 1.666, 6.484], [6.216, 7.044, 10.882], [4.646, 7.021, 10.554], [9.533, 9.768, 8.033], [0.038, 4.368, 13.831], [4.379, 6.017, 6.271], [0.927, 4.136, 11.338], [1.183, 1.844, 7.109], [1.551, 0.6, 10.987], [9.082, 4.831, 11.778], [8.064, 1.848, 11.642], [5.341, 3.475, 6.012], [5.752, 10.167, 9.572], [6.592, 4.314, 12.478], [3.704, 10.429, 7.787], [3.813, 7.754, 8.239], [4.307, 10.146, 11.692], [0.078, 6.505, 10.422], [9.352, 4.511, 7.677], [2.787, 3.875, 6.373], [1.308, 4.731, 12.836], [4.206, 8.718, 5.893], [9.112, 3.957, 13.159], [10.232, 9.947, 9.491], [7.663, 4.41, 13.741], [8.939, 2.344, 12.971], [10.628, 8.273, 12.32], [7.197, 1.58, 5.734], [6.493, 8.523, 11.52], [3.246, 4.31, 9.462], [6.487, 5.762, 11.798], [8.646, 0.603, 7.727], [3.797, 3.984, 10.927], [1.56, 3.396, 7.321], [2.054, 3.38, 8.866], [3.328, 7.215, 9.684], [2.652, 4.1, 13.407], [1.056, 7.314, 11.445], [3.167, 0.79, 11.294], [2.214, 8.046, 10.548], [7.62, 7.162, 8.032], [9.89, 1.242, 5.491], [4.726, 0.668, 8.817], [5.888, 9.998, 11.202], [3.366, 1.885, 12.446], [8.622, 8.436, 8.029], [10.423, 0.45, 10.759], [7.131, 6.863, 9.543], [3.787, 1.39, 9.9], [5.213, 3.756, 13.091], [9.582, 4.357, 9.273], [0.354, 4.46, 7.042], [9.767, -0.062, 12.166], [4.675, 0.869, 5.557], [4.265, 4.461, 6.726], [9.291, 1.643, 10.532], [3.661, 10.243, 6.162], [2.604, 5.792, 9.463], [8.454, 5.859, 7.448], [1.643, 6.286, 12.555], [5.608, 1.663, 7.894], [7.088, 3.15, 11.406], [6.298, 7.531, 7.145], [3.062, 4.206, 19.394], [7.484, 3.46, 26.351], [8.514, 10.459, 22.923], [6.046, 3.458, 24.826], [6.848, 3.212, 20.793], [11.302, 6.954, 24.821], [7.158, 12.207, 24.539], [9.929, 6.953, 26.29], [4.633, 8.714, 24.346], [11.296, 3.458, 24.823], [8.992, 3.629, 16.688], [6.044, 10.46, 24.831], [4.631, 12.212, 24.343], [8.632, 12.207, 25.924], [9.891, 5.198, 24.338], [4.358, 8.538, 21.946], [8.634, 8.706, 25.924], [8.635, 5.203, 25.922], [2.769, 12.138, 20.655], [3.168, 3.654, 22.108], [4.673, 10.464, 26.303], [4.543, 5.252, 22.31], [9.611, 11.408, 17.236], [9.884, 8.708, 24.339], [4.239, 12.314, 22.093], [9.662, 12.283, 22.278], [2.232, 10.459, 26.351], [10.689, 8.734, 20.833], [3.382, 8.708, 25.928], [9.744, 5.182, 22.249], [7.167, 5.207, 24.53], [11.029, 3.389, 22.653], [8.556, 6.718, 22.048], [7.232, 4.893, 17.618], [1.918, 5.206, 24.53], [7.49, 6.954, 26.351], [1.657, 3.333, 20.714], [0.562, 3.043, 18.546], [8.776, 6.246, 16.677], [3.383, 5.206, 25.925], [6.039, 10.442, 22.479], [2.709, 8.74, 20.647], [1.911, 8.708, 24.538], [11.035, 6.965, 22.69], [1.909, 12.209, 24.537], [1.476, 7.124, 20.816], [3.379, 12.209, 25.927], [9.925, 10.458, 26.294], [7.751, 3.821, 19.225], [9.396, 8.475, 22.289], [4.674, 3.459, 26.3], [4.64, 5.205, 24.342], [5.554, 7.852, 18.476], [7.159, 8.709, 24.54], [2.238, 6.956, 26.351], [11.296, 10.459, 24.823], [6.051, 6.956, 24.827], [3.674, 8.94, 17.902], [5.774, 3.503, 22.673], [11.064, 10.586, 22.72], [9.881, 12.209, 24.337], [3.179, 6.663, 21.85], [8.534, 3.563, 22.019], [7.485, 10.457, 26.354], [7.827, 11.781, 21.092], [3.423, 10.414, 22.329], [2.232, 3.462, 26.352], [5.412, 1.914, 20.571], [1.7, 10.467, 21.061], [7.809, 9.211, 21.026], [4.678, 6.957, 26.296], [9.925, 3.453, 26.296], [6.989, 0.6, 11.732], [5.52, 7.736, 16.399], [7.428, 10.451, 21.8], [11.407, 2.549, 15.911], [1.956, 8.902, 17.968], [5.242, 4.226, 18.027], [7.796, 10.581, 17.028], [6.28, 5.404, 15.886], [6.952, 6.543, 18.555], [1.384, 10.286, 18.839], [10.376, 7.078, 14.746], [7.195, 1.554, 17.592], [1.364, 7.405, 18.676], [11.11, 5.209, 20.7], [8.994, 7.566, 15.553], [9.288, 9.187, 14.231], [4.4, 4.874, 19.096], [10.793, 12.191, 20.697], [5.302, 8.552, 20.298], [10.424, 9.513, 13.282], [1.171, 10.037, 13.836], [4.153, 6.363, 18.847], [5.598, 6.954, 22.715], [7.242, 10.477, 15.462], [7.364, 7.341, 14.752], [5.298, 4.796, 20.43], [5.857, 6.746, 15.259], [6.937, 9.444, 18.032], [4.989, 6.712, 14.08], [9.115, 8.936, 16.662], [1.362, 9.024, 16.427], [10.284, 2.566, 17.114]]}, "run_times": ["melt and quench of 2 cells with the learned potential PET-MAD, 64 runs (176 atoms): 3,109 to 8,227 s each on 4 vCPUs (AMD EPYC, Intel Xeon).", "r²SCAN relaxation, 126 runs (176 atoms): 161 to 2,006 s each on 16 vCPUs (AMD EPYC, Intel Xeon).", "HSE06 single point, 3 runs (176 atoms): 823 to 1,023 s each on 16 vCPUs (AMD EPYC)."]}